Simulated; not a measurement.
{"formula": "V4WMo4", "space_group": "I4/mmm", "property": "orbital make-up of the electronic states", "method": {"name": "r²SCAN, with Löwdin's projections of the states", "program": "our DFT code", "known_error": "In our tests on 61 crystals, our DFT code and VASP agreed within 0.05 eV on a centre and 1 point on a share nine times in ten, but another choice of orbitals often changes a share by 10 to 60% of itself, and typically moves a centre by 0.1 eV, or by 0.3 for an early metal's d and 0.7 for a metal's p."}, "notes": ["Our DFT code projects the states on free atoms' orbitals, made orthogonal by Löwdin's method, and our own script averages over energy, so counts and shares are approximate.", "A shell's centre is the mean energy of the middle 80% of its filled states, over all its element's atoms, and its marks are the means around their 10% and 90% points. Its count includes its share of the bonds, so a formally empty shell has one too.", "Energies are from the Fermi level, and states are counted down to −17 eV. A shell may have gaps between its marks, so its centre is a mean and needn't be a level. Weight in a distant band can pull a mark far out, and the centre too.", "Densities of states are of both spins, and are converged to about 5%, except beside narrow peaks and in dips. Those at the Fermi level are averaged over about 0.1 eV, so beside a steep edge they take in its tail.", "The rest of the states lies in shells that aren't named, such as most elements' outer s, or in no orbital, as between the atoms. Most metals' empty p shells aren't projected on, so their neighbours' counts and shares take in part of that weight.", "These states are calculated without spin–orbit coupling, which would split W 5d."], "values": {"filled_shells": {"V 3d": {"electrons_per_atom": 3.9, "centre_eV": -1.57, "lower_mark_eV": -3.5, "upper_mark_eV": -0.4}, "W 5d": {"electrons_per_atom": 5.1, "centre_eV": -2.18, "lower_mark_eV": -3.9, "upper_mark_eV": -0.5}, "Mo 4d": {"electrons_per_atom": 5.3, "centre_eV": -2.4, "lower_mark_eV": -4.1, "upper_mark_eV": -0.7}}, "states_at_the_fermi_level_per_eV_per_atom": 0.67, "mean_states_per_eV_per_atom_in_ranges_from_the_fermi_level": {"−1.5 to 0 eV": 1.33, "−0.3 to 0 eV": 0.92, "0 to 0.3 eV": 0.49, "0 to 1.5 eV": 0.61}, "shares_at_the_fermi_level_percent": {"V 3d": 45, "Mo 4d": 28, "W 5d": 9, "the rest": 18}, "states_at_the_fermi_level_per_eV_per_atom_of_its_element": {"V 3d": 0.68, "W 5d": 0.52, "Mo 4d": 0.41}}, "structure": {"cell": {"a": 9.211, "c": 3.073}, "sites": [["V", "8h", 0.3337, 0.3337, 0], ["W", "2a", 0, 0, 0], ["Mo", "8i", 0.3301, 0, 0]], "relaxed_in": "r²SCAN", "starting_structure": "a calculated one from the Alexandria database"}, "ground_state": {"method": "r²SCAN", "program": "our DFT code", "energy_above_hull_meV_per_atom": 14, "magnetic_order": "none"}, "notes_on_the_results": {"notes": ["Within 1.5 eV of the Fermi level the density of states, per eV and atom and averaged over about 0.1 eV, is highest (1.59) at −0.85 eV. Within 1.5 eV of the Fermi level it is lowest (0.43) at +0.25 eV."]}, "run_times": {"this_property": ["Our DFT code, r²SCAN single point with density of states (9 atoms, 12×12×12 k-mesh, 22×22×22 k-mesh for the density of states): 47 s on 16 vCPUs (AMD EPYC)."]}}